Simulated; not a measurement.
{"formula": "LaFeO3", "space_group": "R-3c", "property": "refractive index and optical absorption", "method": {"name": "r²SCAN+U by independent particles, moved to HSE06's gap, without excitons, local fields, phonons or spin–orbit coupling", "program": "dft", "known_error": "We have no test on magnets, and in our tests on 54 other crystals with direct gaps over 1.2 eV, it missed the refractive index measured below the gap by 3% on average."}, "notes": ["In a magnet one shift for all transitions is crude, and those within an ion's own shell, which colour many such crystals, are missing. r²SCAN+U misplaces the f levels of La, so the transitions from or to them are unreliable.", "The onsets share the error of HSE06's gap. In our tests on 44 magnetic insulators of 3d metals, HSE06 missed the measured gap, mostly an edge of absorption, by 0.7 eV on average, and was usually too wide.", "Coordinates of k are in the reciprocal axes of the conventional cell.", "The remaining notes are on the crystal's structure and ground state.", "A real form can lie above another if it is made at high pressure or temperature. DFT can also misrank two forms, as r²SCAN puts rutile above anatase, and hcp Co above bcc.", "In our tests on oxides, the gap in r²SCAN with a U missed measured ones by 0.5 eV on average, and was about as often too wide as too narrow.", "r²SCAN+U can choose the wrong magnetic order, or give one to a crystal that really has none."], "structure": {"cell": {"a": 5.596, "c": 13.454}, "sites": [["La", "6a", 0, 0, 0.25], ["Fe", "6b", 0, 0, 0], ["O", "18e", 0.4301, 0, 0.25]], "relaxed_in": "r²SCAN+U (U = 2.5 eV on Fe)", "starting_structure": "a measured one from the Crystallography Open Database"}, "values": {"refractive_index_at_long_wavelengths": 2.24, "electronic_permittivity": 5.03, "refractive_index_at_589_nm": 2.32, "refractive_index_at_589_nm_by_polarisation": {"across c": 2.35, "along c": 2.28}, "birefringence_at_long_wavelengths": 0.065, "birefringence_at_589_nm": 0.07, "abbe_number": 20, "onset_of_direct_absorption_at_1_per_μm_eV": 3.75, "onset_above_band_gap_eV": 0.02, "onset_of_direct_absorption_at_10_per_μm_eV": 3.94, "direct_absorption_at_589_nm_per_μm": 0, "efficiency_of_an_ideal_solar_cell_0.5_μm_thick_by_direct_absorption_percent": 0.4}, "ground_state": {"method": "r²SCAN+U", "program": "dft", "energy_above_hull_meV_per_atom": 6, "magnetic_order": "antiferromagnetic"}, "notes_on_the_results": {"notes": ["Every transition is moved up by 0.97 eV, which makes the least direct gap 3.73 eV, as in HSE06. That is also its band gap.", "The transition across r²SCAN+U's least direct gap, at the zone-boundary point k = (0.5, 0, 0.5), is weak: its Kane energy 2|p|²/m is 0.25 eV, as a mean over polarisations (0.28 across c and 0.18 along c). The first transition at that point whose mean Kane energy is 1 eV or more lies 1.22 eV higher.", "Up to 11 eV, the mean ε₂, smoothed, has peaks of 1.8 at 4.2 eV, 8.4 at 5.1 eV, 4.5 at 7.3 eV and 6.2 at 10.1 eV.", "The remaining notes are on the crystal's structure and ground state.", "The crystal lies 6 meV per atom above another structure of this formula, a measured one (COD 1561805) in space group Pnma."]}, "run_times": {"this_property": ["HSE06 single point (10 atoms, 4×4×4 k-mesh, spin-polarised): 12 s on 16 vCPUs (AMD EPYC).", "r²SCAN+U single point with independent-particle optics (10 atoms, 7×7×7 k-mesh, 62 empty bands, spin-polarised): 9.9 min on 4 vCPUs (AMD EPYC).", "r²SCAN+U single point with independent-particle optics (10 atoms, 7×7×7 k-mesh, 1 k-point for the optics, 50 empty bands, spin-polarised): 18 s on 16 vCPUs (AMD EPYC).", "Together these used 48 vCPU-minutes."]}}